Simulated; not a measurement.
{"formula": "ScVO4", "space_group": "P2/c", "property": "Seebeck coefficient against doping and temperature", "of": {"carriers": "holes"}, "method": {"name": "Boltzmann equation at a constant relaxation time, on HSE06's bands with spin–orbit coupling, as our own script fitted them to its levels and r²SCAN's", "program": "The DFT code and BoltzTraP2 26.3.1", "known_error": "In our only tests with gaps over 1 eV in r²SCAN, on three oxides and TiCoSb, whose gaps reach 2.2 eV, it fell short of all 14 measured coefficients, typically by a third."}, "notes": ["BoltzTraP2 interpolated the bands from 411 k-points that symmetry leaves distinct, and misses further points near the edges by about 1 meV.", "Each mass is that of one parabolic band with as many holes and the same conductivity or Seebeck coefficient.", "While one sign of carrier conducts, the coefficient depends on how the relaxation time changes with energy, and not on its length. The second set of values has scattering in proportion to the density of states, which in doped crystals missed measurements by more, nearly always falling short, and sometimes had the wrong sign.", "Doping only moves the Fermi level in the static crystal's bands, which is crude at 10²¹ per cm³. Phonon drag and polarons are left out, and whether the crystal can be so doped or so heated isn't calculated.", "The remaining notes are on the crystal's structure and ground state.", "In our tests on thirteen oxides of pentavalent V, the gap in r²SCAN was from 13% narrower than the measured one to 30% wider, and more often wider."], "caution": "Some of these results are doubtful; see the notes after them.", "structure": {"cell": {"a": 4.75, "b": 5.249, "c": 4.947, "beta": 96.97}, "sites": [["Sc", "2e", 0, 0.2473, 0.25], ["V", "2f", 0.5, 0.6972, 0.25], ["O", "4g", 0.2512, 0.0971, 0.5981], ["O", "4g", 0.2653, 0.4215, -0.0023]], "relaxed_in": "r²SCAN", "starting_structure": "a calculated one from the Open Quantum Materials Database"}, "values": {"net_doping_per_cm3": [1e+18, 1e+19, 1e+20, 1e+21], "seebeck_coefficient_microvolt_per_K": {"300 K": [617, 420, 229, 72], "600 K": [709, 511, 315, 138], "900 K": [771, 573, 376, 192]}, "seebeck_coefficient_with_scattering_by_density_of_states_microvolt_per_K": {"300 K": [556, 360, 175, 40], "600 K": [649, 451, 256, 76], "900 K": [700, 502, 305, 116]}, "seebeck_coefficient_by_axis_microvolt_per_K": {"best conducting": {"300 K": [625, 427, 236, 76], "600 K": [712, 514, 317, 135], "900 K": [764, 566, 369, 180]}, "second": {"300 K": [599, 401, 210, 49], "600 K": [680, 482, 286, 109], "900 K": [748, 550, 354, 177]}, "third": {"300 K": [589, 392, 202, 114], "600 K": [789, 593, 404, 272], "900 K": [903, 705, 509, 322]}}, "conductivity_over_relaxation_time_1e18_per_ohm_m_s": {"300 K": [0.018, 0.18, 1.8, 16], "600 K": [0.016, 0.16, 1.5, 14], "900 K": [0.013, 0.13, 1.2, 11]}, "conductivity_over_relaxation_time_by_axis_1e18_per_ohm_m_s": {"best conducting": {"300 K": [0.04, 0.4, 4.0, 38], "600 K": [0.036, 0.36, 3.6, 32], "900 K": [0.029, 0.29, 2.8, 25]}, "second": {"300 K": [0.013, 0.13, 1.2, 8.1], "600 K": [0.0091, 0.09, 0.87, 6.4], "900 K": [0.0064, 0.064, 0.63, 5.1]}, "third": {"300 K": [0.0019, 0.019, 0.18, 1.2], "600 K": [0.0018, 0.018, 0.18, 2.1], "900 K": [0.0025, 0.025, 0.25, 2.9]}}, "fermi_level_below_the_valence_band_top_eV": {"300 K": [-0.12, -0.06, 0.01, 0.13], "600 K": [-0.3, -0.18, -0.06, 0.1], "900 K": [-0.51, -0.33, -0.15, 0.05]}, "conductivity_mass_in_electron_masses": {"300 K": [1.6, 1.6, 1.6, 1.8], "600 K": [1.8, 1.8, 1.8, 2.1], "900 K": [2.2, 2.2, 2.3, 2.5]}, "seebeck_mass_in_electron_masses": {"300 K": [2.6, 2.6, 2.6, 2.5], "600 K": [2.7, 2.7, 2.7, 2.7], "900 K": [2.9, 2.9, 2.9, 3.0]}, "highest_power_factor_over_relaxation_time_1e10_W_per_m_K2_s": {"300 K": 11, "600 K": 26, "900 K": 41}, "doping_at_that_power_factor_per_cm3": {"300 K": 3e+20, "600 K": 8e+20, "900 K": 1e+21}, "seebeck_coefficient_at_that_power_factor_microvolt_per_K": {"300 K": 144, "600 K": 155, "900 K": 192}, "gap_of_these_bands_eV": 3.38}, "ground_state": {"method": "r²SCAN", "program": "dft", "energy_above_hull_meV_per_atom": 57, "magnetic_order": "none"}, "notes_on_the_results": {"notes": ["The bands are r²SCAN's, corrected by a fit to HSE06's own levels at 48 k-points. Near the edges the fit misses a point that is left out of it by about 8 meV, on average.", "The bands have a gap of 3.38 eV, against a gap of 2.22 eV in r²SCAN with spin–orbit coupling.", "Within 0.3 eV of their top, the valence bands have maxima at Γ (one valley), at Γ (one valley, 0.23 eV lower) and at the zone-boundary point k = (0.5, 0, 0) (one valley, 0.25 eV lower). Here k is in the reciprocal axes of the conventional cell. Valleys with a barrier of under 15 meV between them count as one.", "The values without an axis are for grains of all orientations side by side. In so low a symmetry the axes are the conductivity's principal ones, which are found anew at each doping and temperature. It can conduct under 5% as well along the third as it does at best, so the coefficient there is of little use.", "The highest power factor is sought among the dopings of 10¹⁷ to 10²¹ per cm³ that give the coefficient the carriers' own sign, and leave the Fermi level within 0.5 eV of the gap. At 900 K it is still rising at one of those limits.", "The remaining notes are on the crystal's structure and ground state.", "The crystal lies 57 meV per atom above another structure of this formula, a measured one (COD 4501809) in space group I4_1/amd."]}, "run_times": {"this_property": ["r²SCAN+SOC single point with band energies, 8 runs (12 atoms, 90 k-points): from 7 s (bands at 4 k-points) to 46 s (bands at 99 k-points) on 16 vCPUs, summing to 2.0 min.", "Gaussian-process model of a hybrid's correction to the bands, 3 runs: 2 to 3 s each on 4 vCPUs (AMD EPYC), summing to 7 s.", "HSE06+SOC single point with band energies, 2 runs (12 atoms, 36 k-points, light settings): 31 s (bands at 19 k-points) and 48 s (bands at 15 k-points) on 16 vCPUs.", "BoltzTraP2, band interpolation and Boltzmann transport (12 atoms, 12 bands, 411 irreducible k-points): 7 s on 4 vCPUs (AMD EPYC).", "BoltzTraP2, band interpolation and search for valleys (12 atoms, 12 bands, 411 irreducible k-points): 4 s on 4 vCPUs (AMD EPYC).", "Together these used 54 vCPU-minutes."]}}